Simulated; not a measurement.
{"formula": "BiPdSbO6", "space_group": "P312", "property": "electric field gradients and quadrupole couplings", "method": {"name": "r²SCAN", "program": "dft", "known_error": "In our tests on 74 crystals, 83 quadrupole couplings of various elements lay typically 10% from the measured ones, and within 25% four times in five, though small ones can be far off."}, "notes": ["The gradients are for atoms at rest. Vzz is the tensor's principal value of largest size. A coupling is the size of eQVzz/h, for the isotope's tabulated quadrupole moment Q (Stone, IAEA, INDC(NDS)-0833, 2021, and for Bi arXiv:2503.19488). The gradients are calculated with harder PAW data than usual, which can change the gradients at elements other than Bi by about a tenth.", "Spin–orbit coupling is left out, which can move the gradients at and beside Bi and Sb. In our tests it moved some heavy elements' by next to nothing, and Bi's in Bi₂Se₃ by over half.", "The remaining notes are on the crystal's structure and ground state.", "In our tests on compounds of Rh, Ir, Pd, Pt or Au with oxygen or a halogen, the gap in r²SCAN was typically 30 to 50% narrower than HSE06's, which may itself be too wide.", "With spin–orbit coupling a gap in r²SCAN is usually too narrow, so it needn't be nearer the real one than the gap without."], "values": {"sites": {"Bi": {"Vzz_1e21_V_per_m2": -12.8, "asymmetry": 0.0, "Vzz_axis": "along c", "isotope": "209Bi", "quadrupole_coupling_size_MHz": 130, "highest_NQR_line_MHz": 21.7}, "Pd": {"Vzz_1e21_V_per_m2": null}, "Sb": {"Vzz_1e21_V_per_m2": 5.87, "asymmetry": 0.0, "isotope": "121Sb", "quadrupole_coupling_size_MHz": 77.0, "highest_NQR_line_MHz": 23.1}, "O": {"Vzz_1e21_V_per_m2": -12.7, "asymmetry": 0.39, "isotope": "17O", "quadrupole_coupling_size_MHz": 7.86, "highest_NQR_line_MHz": 2.29}}}, "structure": {"cell": {"a": 5.238, "c": 4.995}, "sites": [["Bi", "1a", 0, 0, 0], ["Pd", "1d", "1/3", "2/3", 0.5], ["Sb", "1f", "2/3", "1/3", 0.5], ["O", "6l", -0.001, 0.364, 0.2809]], "relaxed_in": "r²SCAN", "starting_structure": "a calculated one, made by putting other elements into a structure from the Materials Project or the Crystallography Open Database and relaxing it with the learned potential PET-OMat"}, "ground_state": {"method": "r²SCAN", "program": "dft", "energy_above_hull_meV_per_atom": 0, "magnetic_order": "none"}, "notes_on_the_results": {"notes": ["In 10²¹ V/m², Vzz comes out as −1.82 (asymmetry 0.00) at Pd. That isn't given as a value, since it's what is left of large parts that cancel, on which our codes have disagreed.", "By Löwdin's projections, Bi's p orbital along the axis of Vzz holds 0.51 electrons, and the two across it 0.46 each on average. These counts move charge from anions to cations, so they compare only between sites with like neighbours, and to about 0.03 electron. In our tests an imbalance of under 0.2 electron followed the gradient poorly."]}, "run_times": {"this_property": ["r²SCAN single point with electric field gradients (9 atoms, 392 k-points, 800 eV cutoff): 22 s on 4 vCPUs (AMD EPYC).", "r²SCAN single point (9 atoms, 392 k-points): 14 s on 4 vCPUs (AMD EPYC).", "Together these used 2.4 vCPU-minutes."]}}